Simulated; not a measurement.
{"material": "amorphous Zr₀.₆Tm₀.₄O₁.₅₄N₀.₁₇ on Si", "family": "amorphous insulators on silicon, germanium and other cubic channels", "design": {"channel": "Si", "host": "Zr", "guest": "Tm", "share": 0.4, "nitrogen": 0.1}, "what": "one cell of amorphous Zr₀.₆Tm₀.₄O₁.₅₄N₀.₁₇", "formula": "Tm14Zr21N6O54", "method": "Quenched from the melt with the learned potential PET-MAD, which also gave the vibrations, and relaxed with its cell in r²SCAN (our DFT code). The gap with vibrations is from one snapshot, so its difference from the gap at rest is noisy. A gap is at Γ. It passes over one filled level for every 20 anions, and up to as many empty ones that are spread over fewer than ten atoms. The optical permittivity is from r²SCAN in VASP.", "check_against_measurements": {"summary": "This method failed its check, against internal photoemission from one group on 12 channels and photoemission from seven groups on silicon. Between channels, a change in the insulator's conduction edge over the channel's valence edge was 0.68 eV off (root mean square), where 0.5 was allowed and predicting no change gives 0.70. A change of insulator was 0.69 eV off for electrons, against 0.64, and 0.87 for holes, against 0.92. Without silica, both were about twice as far off as predicting no change. Against internal photoemission, the conduction edges of insulators other than silica lay 0.5 eV too low on silicon, on average, and 0.5 eV too high on germanium. Barriers for holes were 0.7 eV too high on average, and Al₂O₃'s and HfO₂'s on silicon 0.9 to 2.3 eV too high. Nine of the alloy channels weren't compared, SiGe among them. The channel's gap, which the barrier for electrons subtracts, is unchecked, as are the density, the permittivity and the bonds.", "properties": {}}, "known_limit": "Where our DFT code holds a lanthanide's 4f shell in the core, it uses pslibrary's PAW files with an added f projector. That projector was set by agreement with VASP, so a repeat in VASP isn't wholly independent.", "caveats": ["The learned potential treated Tm as Lu. DFT has Tm with its 4f shell in the core, so the edges leave out any 4f levels.", "By our own rule, a cell is partly crystallised if its cations' strongest Bragg peak is over half a perfect crystal's. Glassy ones have 0.15 to 0.4 of it, and some lie between.", "The hybrid's gaps of these glasses can miss those of real films by about 2 eV either way. Silica's is 9.9 eV against a measured 8.9 (Afanas'ev and Stesmans, 2000)."], "quench_ps": 13.8, "partly_crystallised": false, "density_g_cm3": 6.597, "optical_permittivity_zz": 4.429, "gap_ev": {"r2scan": 3.759, "hse06": 4.652, "dielectric_dependent_pbe0": 5.204, "dielectric_dependent_pbe0_with_vibrations": 5.07}, "cations": {"Tm": {"anions_around": 6.571, "median_bond_angstrom": 2.246}, "Zr": {"anions_around": 6.048, "median_bond_angstrom": 2.136}}, "largest_force_left_ev_angstrom": 0.049, "structure_from_learned_potential": {"lattice_angstrom": [[10.922, 0.0, 0.0], [0.0, 10.922, 0.0], [0.0, 0.0, 10.922]], "sites_fractional": [["O", 0.9979, 0.5404, 0.2572], ["O", 0.2402, 0.2198, 0.6153], ["O", 0.5658, 0.3679, 0.9877], ["Tm", 0.3208, 0.6067, 0.2587], ["Tm", 0.5051, 0.8297, 0.5235], ["O", 0.6917, 0.593, 0.4134], ["Zr", 0.5889, 0.5077, 0.5604], ["O", 0.8211, 0.7098, 0.234], ["Tm", 0.7303, 0.7428, 0.7901], ["Zr", 0.8724, 0.0418, 0.6513], ["Zr", 0.9279, 0.5096, 0.9391], ["Tm", 0.1555, 0.8326, 0.4871], ["O", 0.5217, 0.0843, 0.9423], ["O", 0.5481, 0.8181, 0.7269], ["Tm", 0.0399, 0.7347, 0.247], ["Zr", 0.8221, 0.0695, 0.9306], ["Zr", 0.6258, 0.7346, 0.2925], ["O", 0.0774, 0.6349, 0.8678], ["O", 0.9873, 0.5782, 0.5793], ["O", 0.8055, 0.4316, 0.8222], ["N", 0.0792, 0.2874, 0.359], ["Zr", 0.2242, 0.5939, 0.9811], ["Zr", 0.4429, 0.6488, 0.7786], ["O", 0.258, 0.241, 0.8644], ["O", 0.1694, 0.9284, 0.2776], ["Tm", 0.3579, 0.0116, 0.2814], ["O", 0.2073, 0.4533, 0.5608], ["O", 0.1826, 0.9923, 0.962], ["O", 0.0282, 0.4136, 0.7653], ["O", 0.9342, 0.2413, 0.6089], ["N", 0.7678, 0.9789, 0.1338], ["Tm", 0.1919, 0.8747, 0.8034], ["Zr", 0.1376, 0.5691, 0.6955], ["Zr", 0.6687, 0.2826, 0.1343], ["Zr", 0.8707, 0.4277, 0.6453], ["O", 0.7987, 0.4901, 0.0669], ["Zr", 0.1227, 0.3015, 0.1682], ["O", 0.8365, 0.8554, 0.6614], ["O", 0.3357, 0.9116, 0.4667], ["Zr", 0.5753, 0.5401, 0.0457], ["Zr", 0.3306, 0.1055, 0.9757], ["Tm", 0.0891, 0.2213, 0.7537], ["Zr", 0.5613, 0.204, 0.5338], ["O", 0.5767, 0.1357, 0.1837], ["O", 0.4608, 0.3713, 0.5124], ["O", 0.612, 0.4579, 0.2114], ["O", 0.4632, 0.6944, 0.3537], ["O", 0.5471, 0.9185, 0.2785], ["O", 0.0932, 0.4442, 0.0309], ["N", 0.5266, 0.0223, 0.5828], ["O", 0.886, 0.4234, 0.4484], ["O", 0.496, 0.2119, 0.7232], ["O", 0.3918, 0.1506, 0.4279], ["Zr", 0.0757, 0.4883, 0.4121], ["Tm", 0.7194, 0.0143, 0.3318], ["O", 0.3152, 0.7385, 0.8857], ["O", 0.3903, 0.9578, 0.0951], ["Zr", 0.5757, 0.9629, 0.0829], ["O", 0.3527, 0.9942, 0.7781], ["N", 0.9689, 0.0671, 0.814], ["O", 0.7452, 0.5955, 0.6478], ["O", 0.195, 0.6855, 0.1322], ["O", 0.0034, 0.1643, 0.1165], ["O", 0.5891, 0.6376, 0.8873], ["O", 0.176, 0.656, 0.3848], ["O", 0.7029, 0.9072, 0.9157], ["O", 0.6933, 0.1881, 0.416], ["O", 0.2913, 0.5181, 0.804], ["O", 0.9933, 0.8554, 0.0932], ["O", 0.6177, 0.7494, 0.1057], ["O", 0.1529, 0.9768, 0.629], ["O", 0.3938, 0.5555, 0.0704], ["O", 0.8846, 0.0545, 0.4525], ["O", 0.4676, 0.645, 0.5934], ["Tm", 0.8061, 0.497, 0.2691], ["Zr", 0.1001, 0.0111, 0.1254], ["O", 0.8192, 0.2966, 0.2452], ["O", 0.8531, 0.686, 0.9293], ["N", 0.7282, 0.1026, 0.7559], ["Tm", 0.8354, 0.7233, 0.5124], ["O", 0.2452, 0.4318, 0.2833], ["Zr", 0.56, 0.007, 0.7685], ["Tm", 0.6502, 0.3057, 0.818], ["Zr", 0.9043, 0.2358, 0.4084], ["Tm", 0.2818, 0.3093, 0.434], ["N", 0.2503, 0.1623, 0.1459], ["O", 0.6919, 0.35, 0.6115], ["O", 0.6908, 0.8386, 0.4377], ["O", 0.7601, 0.2305, 0.9804], ["Tm", 0.3572, 0.3496, 0.7232], ["O", 0.2004, 0.7351, 0.6551], ["O", 0.9794, 0.8007, 0.4192], ["Zr", 0.324, 0.0521, 0.5979], ["Zr", 0.8133, 0.8049, 0.0744], ["O", 0.5189, 0.467, 0.7397]]}, "structure_after_r2scan": {"lattice_angstrom": [[11.08, -0.143, 0.046], [-0.143, 10.744, 0.17], [0.046, 0.17, 11.06]], "sites_fractional": [["O", 0.0032, 0.5416, 0.2612], ["O", 0.2442, 0.22, 0.6128], ["O", 0.5701, 0.375, 0.9905], ["Tm", 0.3148, 0.6233, 0.2572], ["Tm", 0.505, 0.8328, 0.5147], ["O", 0.6972, 0.5884, 0.4155], ["Zr", 0.5914, 0.5128, 0.5651], ["O", 0.8204, 0.703, 0.2273], ["Tm", 0.7293, 0.7369, 0.7928], ["Zr", 0.8638, 0.0422, 0.6484], ["Zr", 0.9305, 0.5013, 0.9383], ["Tm", 0.1507, 0.8358, 0.486], ["O", 0.5205, 0.0801, 0.9399], ["O", 0.5508, 0.8157, 0.7227], ["Tm", 0.0377, 0.7393, 0.2437], ["Zr", 0.8104, 0.0654, 0.9196], ["Zr", 0.6298, 0.7271, 0.2934], ["O", 0.0782, 0.6377, 0.8654], ["O", 0.9876, 0.5753, 0.5827], ["O", 0.8068, 0.433, 0.8197], ["N", 0.0871, 0.2935, 0.3665], ["Zr", 0.2203, 0.5964, 0.9809], ["Zr", 0.4409, 0.6511, 0.7756], ["O", 0.2573, 0.2378, 0.8588], ["O", 0.1688, 0.9299, 0.2755], ["Tm", 0.3592, 0.0185, 0.2803], ["O", 0.2089, 0.4572, 0.5628], ["O", 0.1813, 0.9941, 0.9606], ["O", 0.0276, 0.4045, 0.7661], ["O", 0.9347, 0.2375, 0.6077], ["N", 0.7616, 0.9769, 0.1278], ["Tm", 0.1865, 0.8714, 0.8043], ["Zr", 0.1373, 0.5656, 0.6971], ["Zr", 0.683, 0.2911, 0.1243], ["Zr", 0.8713, 0.4219, 0.646], ["O", 0.8319, 0.4526, 0.0769], ["Zr", 0.1343, 0.3081, 0.1738], ["O", 0.8337, 0.8526, 0.6597], ["O", 0.3331, 0.9123, 0.4634], ["Zr", 0.5556, 0.5483, 0.0501], ["Zr", 0.3308, 0.105, 0.9728], ["Tm", 0.0912, 0.2119, 0.7472], ["Zr", 0.5619, 0.2071, 0.5381], ["O", 0.5869, 0.1401, 0.1818], ["O", 0.464, 0.3761, 0.5179], ["O", 0.6278, 0.4733, 0.2017], ["O", 0.4691, 0.6837, 0.3536], ["O", 0.5448, 0.9187, 0.2805], ["O", 0.1018, 0.4424, 0.0308], ["N", 0.5191, 0.0223, 0.5842], ["O", 0.8906, 0.4206, 0.4494], ["O", 0.4942, 0.2118, 0.7245], ["O", 0.3929, 0.1558, 0.4273], ["Zr", 0.0768, 0.4901, 0.4165], ["Tm", 0.7163, 0.0246, 0.3235], ["O", 0.3166, 0.7408, 0.8808], ["O", 0.389, 0.9596, 0.0995], ["Zr", 0.5734, 0.9621, 0.0848], ["O", 0.3497, 0.9912, 0.7745], ["N", 0.9589, 0.0607, 0.8102], ["O", 0.7433, 0.5982, 0.6487], ["O", 0.1897, 0.6931, 0.1248], ["O", 0.0111, 0.1698, 0.1438], ["O", 0.5795, 0.6394, 0.8901], ["O", 0.1755, 0.6635, 0.3833], ["O", 0.6995, 0.8972, 0.9164], ["O", 0.697, 0.182, 0.4349], ["O", 0.2887, 0.5176, 0.804], ["O", 0.9865, 0.8644, 0.093], ["O", 0.6114, 0.7455, 0.1091], ["O", 0.1516, 0.979, 0.6302], ["O", 0.3813, 0.5542, 0.0757], ["O", 0.8858, 0.0492, 0.4501], ["O", 0.4669, 0.646, 0.5926], ["Tm", 0.8143, 0.4924, 0.2736], ["Zr", 0.1032, 0.0173, 0.1262], ["O", 0.8123, 0.2831, 0.2574], ["O", 0.8464, 0.6756, 0.9357], ["N", 0.7219, 0.1001, 0.7527], ["Tm", 0.8337, 0.7265, 0.5126], ["O", 0.2507, 0.4405, 0.2846], ["Zr", 0.5514, 0.003, 0.7673], ["Tm", 0.6437, 0.3101, 0.8196], ["Zr", 0.9129, 0.2316, 0.408], ["Tm", 0.2892, 0.3184, 0.437], ["N", 0.2552, 0.166, 0.1406], ["O", 0.691, 0.3523, 0.6167], ["O", 0.6911, 0.8386, 0.4316], ["O", 0.7581, 0.2288, 0.9721], ["Tm", 0.3571, 0.3512, 0.7207], ["O", 0.1979, 0.7362, 0.6538], ["O", 0.979, 0.7982, 0.4148], ["Zr", 0.3233, 0.0517, 0.5951], ["Zr", 0.812, 0.8046, 0.0714], ["O", 0.5187, 0.4691, 0.7428]]}, "run_times": ["r²SCAN and HSE06 on the channel's crystal in our DFT code (8 atoms): 26 s on 16 vCPUs (Intel Xeon).", "melt, quench and vibrations of the glass with PET-MAD, 6 runs (95 atoms): 1,301 to 2,140 s each on 4 vCPUs (AMD EPYC, Intel Xeon).", "r²SCAN relaxation of the glass in our DFT code, 6 runs (95 atoms): 173 to 397 s each on 16 vCPUs (AMD EPYC, Intel Xeon).", "levels of the glass in our DFT code, once with HSE06 and twice with dielectric-dependent PBE0, 6 runs (95 atoms): 188 to 353 s each on 16 vCPUs (AMD EPYC, Intel Xeon).", "melt and quench of the insulator on the channel with PET-MAD, 10 runs (212 atoms): 607 to 1,398 s each on 16 vCPUs (AMD EPYC, Intel Xeon).", "r²SCAN relaxation of the stack in our DFT code, 10 runs (212 atoms): 144 to 315 s each on 16 vCPUs (AMD EPYC, Intel Xeon)."]}